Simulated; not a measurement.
{"series": "Responses to fields and strains: HfO2 with 8 X on cation sites, in a cell of 32 formula units, stress-free", "what_changes": "the element X", "about": "These values are gathered from the members' own records, and the series may have further members that aren't given here. A pair of members is compared in the methods that have both. The methods disagree on it if two put it in opposite orders, each by more than any stated margin, and it's otherwise too close to tell if one is within that margin. Signs are counted likewise. A percentage is null where the mean size is within the margin. Agreement between methods doesn't show that they're right.", "quantities": [{"quantity": "the polar phase's mean static permittivity", "methods_and_checks": ["DFT, for one domain at 0 K, from structures that the learned potential PET-MAD proposed. Each functional has its own relaxations. Against measurements, the static permittivity of stress-free cells in r²SCAN+rVV10 had errors of −31 to +145% (8 values) in HfO2 and its alloys and −11 to +27% (6 values) in ZrO2 and its alloys."], "members": [{"member": "Zr", "r²SCAN+rVV10": 21.9, "r²SCAN": 22.6, "PBEsol": 23.2, "LDA": 21.9, "HSE06": 21.7}, {"member": "Ce", "r²SCAN+rVV10": 27.0, "r²SCAN": 27.6, "PBEsol": 28.6, "LDA": 27.4, "HSE06": 26.8}, {"member": "Ti", "r²SCAN+rVV10": 29.9, "PBEsol": 31.7, "LDA": 28.3}, {"member": "Sn", "r²SCAN+rVV10": 21.8, "PBEsol": 23.1, "LDA": 21.1}, {"member": "Ge", "note": "No value in r²SCAN+rVV10. It relaxed to a structure nearer to the tetragonal phase."}], "agreement": {"margin": 0.3, "all methods": {"on_each_member's_sign": {"agree": 4, "disagree": 0}, "on_each_pair's_order": {"agree": 5, "disagree": 0, "too_close_to_tell": 1}}, "PBEsol against r²SCAN+rVV10": {"on_each_member's_sign": {"agree": 4, "disagree": 0}, "on_each_pair's_order": {"agree": 5, "disagree": 0, "too_close_to_tell": 1}, "mean_difference": 1.5, "mean_absolute_difference_as_percent_of_the_mean_size": 6.0, "mean_absolute_difference_in_changes_between_members_as_percent_of_their_mean_size": 6.1}, "LDA against r²SCAN+rVV10": {"on_each_member's_sign": {"agree": 4, "disagree": 0}, "on_each_pair's_order": {"agree": 5, "disagree": 0, "too_close_to_tell": 1}, "mean_difference": -0.475, "mean_absolute_difference_as_percent_of_the_mean_size": 2.7, "mean_absolute_difference_in_changes_between_members_as_percent_of_their_mean_size": 22.8}, "r²SCAN against r²SCAN+rVV10": {"on_each_member's_sign": {"agree": 2, "disagree": 0}, "on_each_pair's_order": {"agree": 1, "disagree": 0}, "mean_difference": 0.65, "mean_absolute_difference_as_percent_of_the_mean_size": 2.7, "mean_absolute_difference_in_changes_between_members_as_percent_of_their_mean_size": 2.0}, "HSE06 against r²SCAN+rVV10": {"on_each_member's_sign": {"agree": 2, "disagree": 0}, "on_each_pair's_order": {"agree": 1, "disagree": 0}, "mean_difference": -0.2, "mean_absolute_difference_as_percent_of_the_mean_size": 0.8, "mean_absolute_difference_in_changes_between_members_as_percent_of_their_mean_size": 0.0}}}, {"quantity": "the polar phase's e33, in C/m²", "methods_and_checks": ["DFT, for one domain at 0 K, from structures that the learned potential PET-MAD proposed. Each functional has its own relaxations. Signs are for an axis along the polarisation, as counted from the fluorite structure. This quantity wasn't checked against measurements in HfO2 or ZrO2."], "members": [{"member": "Zr", "r²SCAN+rVV10": -1.46, "r²SCAN": -1.32, "PBEsol": -1.39, "LDA": -1.54, "HSE06": -1.32}, {"member": "Ce", "r²SCAN+rVV10": -1.46, "r²SCAN": -1.23, "PBEsol": -1.08, "LDA": -1.06, "HSE06": -1.16}, {"member": "Ti", "r²SCAN+rVV10": -2.07, "PBEsol": -1.86, "LDA": -1.57}, {"member": "Sn", "r²SCAN+rVV10": -2.83, "PBEsol": -2.56, "LDA": -2.13}, {"member": "Ge", "note": "No value in r²SCAN+rVV10. It relaxed to a structure nearer to the tetragonal phase."}], "agreement": {"margin": 0.015, "all methods": {"on_each_member's_sign": {"agree": 4, "disagree": 0}, "on_each_pair's_order": {"agree": 5, "disagree": 0, "too_close_to_tell": 1}}, "PBEsol against r²SCAN+rVV10": {"on_each_member's_sign": {"agree": 4, "disagree": 0}, "on_each_pair's_order": {"agree": 5, "disagree": 0, "too_close_to_tell": 1}, "mean_difference": 0.232, "mean_absolute_difference_as_percent_of_the_mean_size": 11.9, "mean_absolute_difference_in_changes_between_members_as_percent_of_their_mean_size": 21.0}, "LDA against r²SCAN+rVV10": {"on_each_member's_sign": {"agree": 4, "disagree": 0}, "on_each_pair's_order": {"agree": 5, "disagree": 0, "too_close_to_tell": 1}, "mean_difference": 0.38, "mean_absolute_difference_as_percent_of_the_mean_size": 21.5, "mean_absolute_difference_in_changes_between_members_as_percent_of_their_mean_size": 51.7}, "r²SCAN against r²SCAN+rVV10": {"on_each_member's_sign": {"agree": 2, "disagree": 0}, "on_each_pair's_order": {"agree": 0, "disagree": 0, "too_close_to_tell": 1}, "mean_difference": 0.185, "mean_absolute_difference_as_percent_of_the_mean_size": 12.7, "mean_absolute_difference_in_changes_between_members_as_percent_of_their_mean_size": null}, "HSE06 against r²SCAN+rVV10": {"on_each_member's_sign": {"agree": 2, "disagree": 0}, "on_each_pair's_order": {"agree": 0, "disagree": 0, "too_close_to_tell": 1}, "mean_difference": 0.22, "mean_absolute_difference_as_percent_of_the_mean_size": 15.1, "mean_absolute_difference_in_changes_between_members_as_percent_of_their_mean_size": null}}}, {"quantity": "the polar phase's d33 with its plane clamped, in pm/V", "methods_and_checks": ["DFT, for one domain at 0 K, from structures that the learned potential PET-MAD proposed. Each functional has its own relaxations. Signs are for an axis along the polarisation, as counted from the fluorite structure. This quantity wasn't checked against measurements in HfO2 or ZrO2."], "members": [{"member": "Zr", "r²SCAN+rVV10": -3.65, "r²SCAN": -3.28, "PBEsol": -3.62, "LDA": -3.89, "HSE06": -3.21}, {"member": "Ce", "r²SCAN+rVV10": -3.85, "r²SCAN": -3.26, "PBEsol": -2.9, "LDA": -2.69, "HSE06": -2.92}, {"member": "Ti", "r²SCAN+rVV10": -5.48, "PBEsol": -5.14, "LDA": -3.99}, {"member": "Sn", "r²SCAN+rVV10": -8.18, "PBEsol": -7.58, "LDA": -5.67}, {"member": "Ge", "note": "No value in r²SCAN+rVV10. It relaxed to a structure nearer to the tetragonal phase."}], "agreement": {"margin": 0.05, "all methods": {"on_each_member's_sign": {"agree": 4, "disagree": 0}, "on_each_pair's_order": {"agree": 5, "disagree": 1}}, "PBEsol against r²SCAN+rVV10": {"on_each_member's_sign": {"agree": 4, "disagree": 0}, "on_each_pair's_order": {"agree": 5, "disagree": 1}, "mean_difference": 0.48, "mean_absolute_difference_as_percent_of_the_mean_size": 9.1, "mean_absolute_difference_in_changes_between_members_as_percent_of_their_mean_size": 19.8}, "LDA against r²SCAN+rVV10": {"on_each_member's_sign": {"agree": 4, "disagree": 0}, "on_each_pair's_order": {"agree": 5, "disagree": 1}, "mean_difference": 1.23, "mean_absolute_difference_as_percent_of_the_mean_size": 25.5, "mean_absolute_difference_in_changes_between_members_as_percent_of_their_mean_size": 56.4}, "r²SCAN against r²SCAN+rVV10": {"on_each_member's_sign": {"agree": 2, "disagree": 0}, "on_each_pair's_order": {"agree": 0, "disagree": 0, "too_close_to_tell": 1}, "mean_difference": 0.48, "mean_absolute_difference_as_percent_of_the_mean_size": 12.8, "mean_absolute_difference_in_changes_between_members_as_percent_of_their_mean_size": 110.0}, "HSE06 against r²SCAN+rVV10": {"on_each_member's_sign": {"agree": 2, "disagree": 0}, "on_each_pair's_order": {"agree": 0, "disagree": 1}, "mean_difference": 0.685, "mean_absolute_difference_as_percent_of_the_mean_size": 18.3, "mean_absolute_difference_in_changes_between_members_as_percent_of_their_mean_size": 245.0}}}, {"quantity": "the tetragonal phase's mean static permittivity", "methods_and_checks": ["DFT, for one domain at 0 K, from structures that the learned potential PET-MAD proposed. Each functional has its own relaxations. Against measurements, the static permittivity of stress-free cells in r²SCAN+rVV10 had errors of −31 to +145% (8 values) in HfO2 and its alloys and −11 to +27% (6 values) in ZrO2 and its alloys."], "members": [{"member": "Zr", "r²SCAN+rVV10": 68.9, "r²SCAN": 96.0, "PBEsol": 72.9, "LDA": 50.6, "HSE06": 71.1}, {"member": "Ce", "note": "In r²SCAN+rVV10, r²SCAN, PBEsol and HSE06 the tetragonal cell has distorted with the cell's own period, and only 33 to 62% of the Hf and Zr that could have eight bonds keep them. That can halve its permittivity. The other methods are in a less distorted form. In r²SCAN+rVV10 the tetragonal cell would deform if it were wholly free, so its permittivity is only that of a held cell. The other methods weren't tested for that. The tetragonal phase's ions don't respond linearly to fields of ±1 MV/cm in r²SCAN+rVV10, so its linear values may hold only for much smaller ones.", "PBEsol": 66.2, "LDA": 48.4, "HSE06": 44.5}, {"member": "Ti", "note": "No value in r²SCAN+rVV10. It relaxed to a structure nearer to the polar phase."}, {"member": "Sn", "note": "In r²SCAN+rVV10, r²SCAN, PBEsol and HSE06 the tetragonal cell has distorted with the cell's own period, and only 54 to 62% of the Hf and Zr that could have eight bonds keep them. That can halve its permittivity. The other methods are in a less distorted form.", "r²SCAN+rVV10": 40.6, "r²SCAN": 38.3, "PBEsol": 46.8, "LDA": 53.7, "HSE06": 35.9}, {"member": "Ge", "note": "In every method the tetragonal cell has distorted with the cell's own period, and only 29 to 46% of the Hf and Zr that could have eight bonds keep them. That can halve its permittivity. In r²SCAN+rVV10 the tetragonal cell would deform if it were wholly free, so its permittivity is only that of a held cell. The other methods weren't tested for that.", "PBEsol": 31.3, "LDA": 38.3, "HSE06": 24.9}]}, {"quantity": "the monoclinic phase's mean static permittivity", "methods_and_checks": ["DFT, for one domain at 0 K, from structures that the learned potential PET-MAD proposed. Each functional has its own relaxations. Against measurements, the static permittivity of stress-free cells in r²SCAN+rVV10 had errors of −31 to +145% (8 values) in HfO2 and its alloys and −11 to +27% (6 values) in ZrO2 and its alloys."], "members": [{"member": "Zr", "r²SCAN+rVV10": 17.9, "r²SCAN": 18.2, "PBEsol": 18.8, "LDA": 18.0, "HSE06": 17.5}, {"member": "Ce", "note": "No value in r²SCAN+rVV10. It distorted past our own limits for counting it as that phase."}, {"member": "Ti", "r²SCAN+rVV10": 21.8, "r²SCAN": 22.3, "PBEsol": 22.5, "LDA": 21.4, "HSE06": 22.4}, {"member": "Sn", "r²SCAN+rVV10": 18.3, "r²SCAN": 18.7, "PBEsol": 19.2, "LDA": 17.7, "HSE06": 18.2}, {"member": "Ge", "note": "In every method the monoclinic cell lies 26 to 30% of the way from the pure phase to the polar phase, so its permittivity can be far from an undistorted one's.", "r²SCAN+rVV10": 20.8, "r²SCAN": 21.6, "PBEsol": 22.5, "LDA": 20.2, "HSE06": 19.9}], "agreement": {"margin": 0.2, "all methods": {"on_each_member's_sign": {"agree": 4, "disagree": 0}, "on_each_pair's_order": {"agree": 4, "disagree": 1, "too_close_to_tell": 1}}, "r²SCAN against r²SCAN+rVV10": {"on_each_member's_sign": {"agree": 4, "disagree": 0}, "on_each_pair's_order": {"agree": 6, "disagree": 0}, "mean_difference": 0.5, "mean_absolute_difference_as_percent_of_the_mean_size": 2.5, "mean_absolute_difference_in_changes_between_members_as_percent_of_their_mean_size": 11.3}, "PBEsol against r²SCAN+rVV10": {"on_each_member's_sign": {"agree": 4, "disagree": 0}, "on_each_pair's_order": {"agree": 5, "disagree": 0, "too_close_to_tell": 1}, "mean_difference": 1.05, "mean_absolute_difference_as_percent_of_the_mean_size": 5.3, "mean_absolute_difference_in_changes_between_members_as_percent_of_their_mean_size": 21.1}, "LDA against r²SCAN+rVV10": {"on_each_member's_sign": {"agree": 4, "disagree": 0}, "on_each_pair's_order": {"agree": 5, "disagree": 1}, "mean_difference": -0.375, "mean_absolute_difference_as_percent_of_the_mean_size": 2.2, "mean_absolute_difference_in_changes_between_members_as_percent_of_their_mean_size": 16.2}, "HSE06 against r²SCAN+rVV10": {"on_each_member's_sign": {"agree": 4, "disagree": 0}, "on_each_pair's_order": {"agree": 6, "disagree": 0}, "mean_difference": -0.2, "mean_absolute_difference_as_percent_of_the_mean_size": 2.5, "mean_absolute_difference_in_changes_between_members_as_percent_of_their_mean_size": 33.8}}}]}